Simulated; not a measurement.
{"fragment": "CH3NCH2", "formula": "C2H5N", "face": "ZrSi₂(021)", "about": "Part of a network of reactions for the thermal atomic layer deposition of ZrSi2 on itself. The slab was cut from the crystal at rev-vdW-DF2's lattice (a = 3.698, b = 14.789, c = 3.674 Å), and is 8.9 Å thick, with its lowest 56% of atoms held and Si outermost. In rev-vdW-DF2 it had the lowest surface energy, by only 2.8%, of 36 endings of 9 low-index faces that aren't polar, each in its smallest cell, at chemical potentials midway between those of the film's equilibria with its two neighbouring solids. In rev-vdW-DF2's tests of this slab with Cl, CO and an adatom, a finer k-mesh than the energies' moved an energy of adsorption by up to 0.02 eV (1.3%), a wider cell (where the site was the same) by 0.03 eV (2.3%), and more held layers by 0.10 eV (7.1%), where the percentages are of those energies' mean size. By rev-vdW-DF2's static energies this ending would take up more Si even at the film's Si-poor limit, so a lone fragment here binds to a face that would probably be partly covered.", "method": "Plane-wave PAW DFT. rev-vdW-DF2 made the structures and vibrations, from starts that learned potentials proposed, and r²SCAN+rVV10, optB88-vdW and RPBE are single points on those structures. optB88-vdW is close kin to rev-vdW-DF2, so their agreement shows little, and RPBE has no dispersion, so it binds large fragments too weakly. A star marks what is adsorbed. Each fragment is alone in its cell on a clean face, where a film that grows is crowded and rough. Energies are electronic, with no zero-point energy unless they say so. The slab is Zr18Si36, with its lowest 30 atoms held, in a cell of 0.92 nm² by 25 Å, with a dipole correction. Its k-mesh is 2×2 shifted for structures and 3×3 for energies, which are extrapolated from a Gaussian smearing of 0.2 eV. Each energy had a search for lower electronic states. rev-vdW-DF2's also tested for a magnet, and the other methods have spin only where it found one. Free molecules and solids were relaxed in rev-vdW-DF2 too, in cells and meshes of their own, and each method has one cutoff for them and the slab. Atoms count as bonded within 1.22 times the sum of their covalent radii plus 0.1 Å, and hollows of different stacking aren't told apart. Wavenumbers are with the slab held still, so by the reduced mass the stretch of a bond to one of its atoms is too low, by up to about half where that atom is much the lighter.", "search": "The learned potential PET-MAD relaxed 112 starts, which were made by docking it at random sites. It then tried 64 changes to the lowest. Another learned potential relaxed 144 more starts. DFT relaxed 5 of the proposed structures.", "known_errors": ["Against 9 binding energies of H, O and small molecules on Ru, Rh and Ir, derived from measurements, the mean absolute error was 0.33 eV (29% of the mean size) in rev-vdW-DF2, 0.49 (43%) in r²SCAN+rVV10, 0.33 (29%) in optB88-vdW and 0.29 (25%) in RPBE. In rev-vdW-DF2, all of them were too strong. RPBE's error is mostly that of NH₃ and two alkanes, which it binds too weakly or not at all. In rev-vdW-DF2, 7 differences between them of over 0.2 eV (0.61 on average) were 25% off, and 100% had the right sign. So rev-vdW-DF2 missed our pass mark (0.2 eV and 25%, with differences under 50% off and 85% right in sign). Trends between faces are barely tested. No measured case had a halogen, a precursor or a large ligand, or was on Mo or a compound.", "A random 75 early fragments were searched again, about three times as hard and from another seed. In rev-vdW-DF2 that found a state over 0.1 eV lower (3% of a mean formation energy) in 6 of them, by at most 0.8 eV. The larger ones among them had had about 50 to 65 starts on PET-MAD, where later ones have 112."], "first_starts_that_became_something_else_on_PET-MAD": {"CH3NCH* + H*": 1}, "adsorption_energy_eV": {"reaction": "CH3NCH2(g) → CH3NCH2*", "rev-vdW-DF2": -1.79, "r²SCAN+rVV10": -1.98, "optB88-vdW": -1.78, "RPBE": -0.82, "range": "1.16 eV, 73% of their mean size (0.20 eV without RPBE)", "signs": "agree"}, "formation_energy_eV": {"reaction": "2 CH4(g) + NH3(g) → CH3NCH2* + 3 H2(g)", "rev-vdW-DF2": 1.32, "r²SCAN+rVV10": 1.51, "optB88-vdW": 1.27, "RPBE": 2.5, "range": "1.23 eV, 75% of their mean size (0.24 eV without RPBE)", "signs": "agree"}, "desorption": {"about": "Whole, by detailed balance with an ideal gas, assuming that every collision sticks with no barrier, on 15 sites a nm². It may react sooner. The adsorbate's atoms vibrate harmonically on a rigid slab, with imaginary modes and those under 50 cm⁻¹ raised to that, which understates the entropy of what is loosely bound.", "°C": [200, 300, 400], "rev-vdW-DF2_zero_point_change_on_adsorbing_eV": 0.07, "free_energy_of_adsorption_at_10_Pa_eV": {"rev-vdW-DF2": [-0.39, -0.1, 0.18], "r²SCAN+rVV10": [-0.58, -0.29, -0.02], "optB88-vdW": [-0.37, -0.09, 0.19], "RPBE": [0.59, 0.87, 1.15]}, "log10_rate_constant_per_s": {"rev-vdW-DF2": [0.0, 3.1, 5.3], "r²SCAN+rVV10": [-2.1, 1.5, 3.9], "optB88-vdW": [0.1, 3.3, 5.4], "RPBE": [10.3, 11.7, 12.6], "range": [12.4, 10.2, 8.7], "range_without_RPBE": [2.2, 1.8, 1.5]}}, "in_rev-vdW-DF2": {"bonded": "C to 1 Si; N to 1 Si and 1 Zr", "bonds_to_the_slab_Å": {"C1–Si(s)": [1.95], "N4–Si(s)": [1.9], "N4–Zr(s)": [2.42]}, "own_bonds_Å": {"C1–H2": 1.11, "C1–H3": 1.1, "C1–N4": 1.49, "N4–C5": 1.48, "C5–H6": 1.1, "C5–H7": 1.1, "C5–H8": 1.1}, "bader_charge_e": -1.3, "bader_charges_e": {"C1": -0.32, "H2": 0.0, "H3": 0.02, "N4": -1.33, "C5": 0.3, "H6": 0.0, "H7": 0.01, "H8": 0.01}, "work_function_eV": {"clean": 4.95, "with_it": 4.28}, "d_band_centre_of_the_bonded_atoms_when_clean_eV": 1.29, "largest_move_of_a_slab_atom_Å": 0.19, "wavenumbers_cm-1": "132 151 224 268 302 348 420 601 718 866 1024 1089 1103 1163 1196 1380 1395 1424 1437 2870 2897 2943 2962 2991", "poses_and_their_eV_above_it_on_the_structures_mesh": [["C to 1 Si; N to 1 Si and 1 Zr", 0.0], ["C to 1 Si; N to 1 Si and 1 Zr", 0.06], ["C to 1 Si; N to 1 Zr", 0.09], ["C to 1 Zr; N to 1 Si and 1 Zr", 0.17]], "structure_Å": "C1 0.00 0.00 1.10; H2 -0.70 0.74 1.54; H3 0.15 -0.81 1.84; N4 1.33 0.62 0.81; C5 2.06 0.80 2.08; H6 1.44 1.36 2.80; H7 2.98 1.37 1.90; H8 2.33 -0.18 2.50; Si(s) -0.54 -0.80 -0.59; Zr(s) 2.17 -0.39 -1.22; Si(s) 1.40 2.15 -0.33"}, "run_times": ["a search for a fragment's poses with the learned potential PET-MAD (62 atoms): 298 s on 16 vCPUs (Intel Xeon).", "relaxations with a learned potential, and not DFT (62 atoms): 17 s on one shared H100.", "rev-vdW-DF2 relaxation of a slab, 6 runs (54 to 62 atoms): 18 to 162 s each on 16 vCPUs (AMD EPYC, Intel Xeon).", "rev-vdW-DF2 single point on a slab, with a search for lower electronic states, 3 runs (54 to 62 atoms): 11 to 276 s each on 16 vCPUs (AMD EPYC).", "r²SCAN+rVV10 single point on a slab, with a search for lower electronic states, 2 runs (54 to 62 atoms): 46 to 105 s each on 16 vCPUs (AMD EPYC, Intel Xeon).", "optB88-vdW single point on a slab, with a search for lower electronic states, 2 runs (54 to 62 atoms): 26 to 50 s each on 16 vCPUs (AMD EPYC, Intel Xeon).", "RPBE single point on a slab, with a search for lower electronic states, 2 runs (54 to 62 atoms): 13 to 16 s each on 16 vCPUs (AMD EPYC).", "rev-vdW-DF2 force constants of an adsorbate by finite differences in the DFT code, 2 runs (62 atoms): 151 to 576 s each on 16 vCPUs (AMD EPYC, Intel Xeon)."]}